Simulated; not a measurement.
{"formula": "La4AsS3", "space_group": "I4/mmm", "property": "relaxed structure and formation energy", "method": {"name": "r²SCAN+rVV10", "program": "dft", "known_error": "On compounds with a large volume per atom in our tests, it missed measured formation enthalpies by 0.06 eV per atom and volumes by 1.7% on average. Its competing phases and elements may have used one too. Put on one zero, their energies agreed within 0.13 meV per atom in nine of ten, but about one magnetic run in fifty ended in another state."}, "notes": ["A learned potential took the relaxation's first steps, and DFT finished it. No distortion of lower symmetry was looked for, except any that an order of spins or orbitals brings, so the crystal may be unstable against one.", "The hull is built from a list of measured and predicted phases of these elements, in the same method. Most of those were relaxed by a learned potential and then loosely by DFT, which in a few left the potential's cell as it was.", "The states at the Fermi level are averaged over about 0.1 eV.", "A label such as La1 counts that element's sites, in the structure's order.", "The formation energy is relative to double hcp La, grey As and orthorhombic S₈.", "Our list of phases has no other structure of this formula, so none was compared."], "structure": {"cell": {"a": 5.951, "c": 11.882}, "sites": [["La", "4c", 0, 0.5, 0], ["La", "4e", 0, 0, 0.2518], ["As", "2a", 0, 0, 0], ["S", "2b", 0, 0, 0.5], ["S", "4d", 0, 0.5, 0.25]], "relaxed_in": "r²SCAN+rVV10", "before_relaxation": {"source": "a calculated one from the Alexandria database", "space_group": "I4/mmm", "cell": {"a": 5.959, "c": 11.934}, "sites": [["La", "4c", 0, 0.5, 0], ["La", "4e", 0, 0, 0.2522], ["As", "2a", 0, 0, 0], ["S", "2b", 0, 0, 0.5], ["S", "4d", 0, 0.5, 0.25]]}}, "values": {"formation_energy_eV_per_atom": -2.319, "energy_above_hull_meV_per_atom": 3, "cohesive_energy_eV_per_atom": 5.97, "band_gap_eV": 0.0, "states_at_fermi_level_per_eV_per_atom": 0.49, "unenhanced_sommerfeld_coefficient_mJ_per_K2_per_mol_of_atoms": 1.14, "density_g_per_cm3": 5.74, "volume_Å3_per_atom": 26.3, "magnetic_order": "none", "dimensions_of_bonding": 3, "is_polar": false, "nearest_neighbours_Å": {"La–S": 2.95, "La–As": 2.98}, "neighbours": {"La1": "4 S (2 at 2.97 and 2 at 2.98 Å) and 2 As at 2.98 Å [LaS₄As₂ octahedron]", "La2": "5 S (1 at 2.95 and 4 at 2.98 Å) and 1 As at 2.99 Å [LaS₅As octahedron]", "As": "6 La (4 at 2.98 and 2 at 2.99 Å)", "S1": "6 La (2 at 2.95 and 4 at 2.98 Å)", "S2": "6 La (2 at 2.97 and 4 at 2.98 Å)"}, "lowest_mixture_of_other_formulas": [{"formula": "La3AsS2", "space_group": "Immm", "share_of_atoms": 0.75, "formation_energy_eV_per_atom": -2.275, "structure_is_from": "Alexandria"}, {"formula": "LaS", "space_group": "Fm-3m", "share_of_atoms": 0.25, "formation_energy_eV_per_atom": -2.466, "structure_is_from": "the Materials Project"}], "energy_above_that_mixture_meV_per_atom": 3}, "notes_on_the_results": {"notes": ["Through its 2 As and 4 S, La1 shares edges with 12 La, and corners with 6 La (La–S/As–La 180°). Through its 1 As and 5 S, La2 shares edges with 12 La, and corners with 6 La (La–S/As–La 179 to 180°).", "The relaxed crystal is itself among the listed phases, one from Alexandria.", "No lower state came from starting with parallel spins."]}, "run_times": {"relaxation_and_ground_state": ["The learned potential PET-MAD, first guess at the structure, which DFT may not use (8 atoms): 9 s on 4 vCPUs (Intel Xeon).", "r²SCAN+rVV10 single point, 5 runs (8 atoms): from 9 s (147 k-points, light settings) to 14 s (147 k-points, spin-polarised, light settings) on 4 vCPUs (AMD EPYC), summing to 61 s.", "r²SCAN+rVV10 relaxation (8 atoms, 200 k-points, 4 steps): 12 s on 16 vCPUs (AMD EPYC).", "r²SCAN+rVV10 single point with band energies (8 atoms, 200 k-points, bands at 112 k-points): 8 s on 16 vCPUs (AMD EPYC).", "Together these used 10 vCPU-minutes."]}}